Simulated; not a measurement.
{"formula": "BaAu2SiTe4", "space_group": "I222", "property": "Bader charges", "method": {"name": "r²SCAN+rVV10, with Bader's analysis of the density", "program": "our DFT code", "known_error": "In our tests on over 100 crystals, our DFT code's and VASP's mean charges of an element differed by 0.01 e in the median, and by about 0.3 e at most, in perchlorates, where our DFT code's match a calculation with all the electrons."}, "notes": ["A Bader charge is not an oxidation state: in a salt it's usually smaller, and in an alloy it also counts how the atoms share the space.", "Our own script averages the atoms' charges, and gives any maximum of the density on a bond between two like atoms of a non-metal or metalloid to those atoms.", "The values leave out spin–orbit coupling.", "The remaining notes are on the crystal's structure and ground state.", "The ground state's two gaps alone don't show whether spin–orbit coupling has inverted the bands.", "Without spin–orbit coupling, a narrow gap in r²SCAN+rVV10 of a compound of Sb, Te, Hg or Tl can be too wide as well as too narrow."], "values": {"mean_charges_e": {"Ba": 1.46, "Au": -0.25, "Si": 0.85, "Te": -0.45}, "mean_basin_volumes_Å3": {"Ba": 29.9, "Au": 28.5, "Si": 16.0, "Te": 38.9}}, "structure": {"cell": {"a": 7.174, "b": 8.279, "c": 8.738}, "sites": [["Ba", "2a", 0, 0, 0], ["Au", "4j", 0, 0.5, 0.1676], ["Si", "2c", 0, 0, 0.5], ["Te", "8k", 0.201, 0.1814, 0.6653]], "relaxed_in": "r²SCAN+rVV10", "starting_structure": "a calculated one from the Open Quantum Materials Database"}, "ground_state": {"method": "r²SCAN+rVV10", "program": "our DFT code", "energy_above_hull_meV_per_atom": 39, "magnetic_order": "none"}, "run_times": {"this_property": ["Our DFT code, r²SCAN+rVV10 single point with Bader charges (8 atoms, 144 k-points): 38 s on 4 vCPUs (AMD EPYC)."]}}